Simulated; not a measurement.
{"material": "IrO₂ on Si(110)", "family": "metallic compounds on silicon and germanium", "design": {"semiconductor": "Si", "face": "(110)", "contact": "IrO2"}, "name": "IrO₂ on Si(110)", "semiconductor": "Si", "semiconductor_face": "(110)", "contact": "IrO2", "contact_structure": "rutile type", "contact_space_group": "P4_2/mnm", "spin": "none, so any magnetic order is left out", "terminating_element": null, "segregated_element": null, "method": "Periodic cells of alternating semiconductor and contact, each with two interfaces and its own orientation of the contact, which takes the strain. The learned potential PET-MAD chose each cell's endings and arrangement. Our DFT code then relaxed all but the semiconductor's middle in r²SCAN (PAW, 480 eV). A barrier joins r²SCAN's Fermi level to the bulk's HSE06 band edges through the electrostatic potential in that middle, with spin–orbit coupling in the valence edge. It and the interface energy are means of the cell's two interfaces. The interface energy is against the bulk semiconductor and the strained contact, whose strain energy is the learned potential's, at the chemical potentials given, which are in the middle of any range that is left free, and against the pure element for any added atoms. That with no reservoir has each cell at the potentials that favour it least, of those that the two crystals allow. A relaxation has settled once its forces are under 0.12 eV/Å and the next step promises under 0.03 eV, or once they are under 0.35 eV/Å and two steps have gained under 0.03 eV.", "check_against_measurements": {"summary": "This method failed its comparison with measurements on such contacts. Against published barriers of 12 compound contacts on Si and Ge, half of them sputtered nitrides and most with one reading, it was 0.30 eV off (root mean square). The difference between two contacts was 0.36 eV off, which is worse than the 0.26 eV of predicting none, and had the right sign in only 7 of 18 pairs that differ by 0.2 eV or more. Three of the nitrides, including the worst miss, had an amorphous layer at the interface, which the calculation lacks, but it fails without them too. SiGe and interface energies are unchecked. So these values are this method's, and aren't known to be a real contact's.", "properties": {}}, "notes": ["every interface is clean and at 0 K; the search lets the outer 3 to 4 Å of each crystal mix, which for a reactive metal can take up most or all of the contact, as that may be only 11 Å thick", "the search is short and can miss the lowest arrangement, and the barriers have no image lowering or band bending", "the k-mesh is shifted to leave out the zone's centre, so states at a band's very edge aren't sampled; a negative barrier means that the Fermi level lies in the band, and its size is rough", "VASP supplied the band edges' small steps from the k-mesh to the true extrema, and the spin–orbit shift"], "caution": "Some of these results are doubtful; see the notes after them.", "electron_barrier_eV": 0.36, "hole_barrier_eV": 0.76, "hse06_band_gap_eV": 1.12, "interface_energy_J_per_m2": -6.11, "interface_energy_with_no_reservoir_J_per_m2": -4.61, "values_are": "means over the cells", "cells_without_a_result": 0, "barrier_standard_error_eV": 0.14, "barrier_standard_error_is": "from the 0.14 eV by which such a contact's cells usually scatter", "chemical_potentials_against_the_elements_eV": {"Si": 0.0, "Ir": -1.42, "O": -0.71}, "cells": [{"contact_face": "(100)", "contact_strains_percent": [-0.7, -1.0], "area_angstrom2": 41.8, "formula": "Ir17O45Si56", "electron_barrier_eV": 0.36, "hole_barrier_eV": 0.76, "interface_energy_J_per_m2": -6.11, "rough_electron_barriers_at_the_semiconductors_upper_and_lower_faces_from_the_field_in_its_middle_eV": [0.44, 0.28], "k_mesh": [6, 4, 1], "largest_force_eV_per_angstrom": 0.192, "relaxation_settled": true, "thickest_mixed_layer_angstrom": 3.7, "contact_atoms": 62, "contact_atoms_over_3.6_angstrom_from_the_semiconductors": 30, "structure_from_the_learned_potential": {"lattice_angstrom": [[0.0, 5.44, 0.0], [-7.693, 0.0, 0.0], [-0.269, -1.719, 41.443]], "species": ["O", "O", "O", "O", "O", "O", "Ir", "Ir", "Si", "O", "O", "O", "O", "O", "Si", "Si", "Si", "O", "Si", "Si", "Si", "O", "Si", "Si", "Si", "Si", "Si", "Si", "Si", "Si", "Si", "Si", "Si", "Si", "Si", "Si", "Si", "Si", "Si", "Si", "Si", "Si", "Si", "Si", "Si", "Si", "Si", "Si", "Si", "Si", "Si", "Si", "Si", "Si", "Si", "Si", "Si", "Si", "Si", "Si", "Si", "Si", "Si", "Si", "Si", "Si", "Si", "O", "O", "O", "O", "Si", "Si", "Si", "Si", "O", "O", "O", "O", "Ir", "Ir", "Ir", "O", "O", "O", "O", "O", "O", "Ir", "Ir", "Ir", "O", "O", "O", "O", "O", "O", "Ir", "Ir", "Ir", "O", "O", "O", "O", "O", "O", "Ir", "Ir", "Ir", "O", "O", "O", "O", "O", "O", "Ir", "Ir", "Ir"], "cartesian_positions_angstrom": [[-2.608, 0.018, -15.315], [-5.186, 3.603, -15.289], [-7.679, 1.685, -15.157], [-7.84, 4.337, -14.912], [-2.673, 2.787, -14.745], [-5.043, 0.927, -14.681], [-3.21, 1.178, -13.917], [-6.312, 4.778, -13.91], [-7.6, 1.173, -13.571], [-1.394, 1.136, -12.99], [-6.565, 2.124, -12.735], [-3.827, 5.051, -12.809], [-3.884, 2.584, -12.145], [-1.378, 3.817, -11.989], [-2.99, 4.031, -11.89], [-7.484, 4.439, -11.889], [-5.465, 2.36, -11.556], [-6.2, 3.703, -10.989], [-7.418, 0.072, -9.846], [-5.357, 1.099, -9.634], [-3.54, 5.053, -9.711], [-0.668, 1.468, -9.815], [-2.153, 1.347, -9.187], [-7.643, 4.08, -7.862], [-5.722, 2.638, -7.787], [-3.876, 4.082, -7.603], [-1.946, 2.844, -7.484], [-5.789, 1.386, -5.785], [-1.883, 1.312, -5.721], [-3.872, 0.049, -5.739], [0.039, -0.056, -5.837], [-3.846, 4.08, -3.846], [0.0, 4.08, -3.846], [-1.923, 2.72, -3.846], [-5.77, 2.72, -3.846], [-1.923, 1.36, -1.923], [-5.77, 1.36, -1.923], [0.0, 0.0, -1.923], [-3.846, 0.0, -1.923], [0.0, 4.08, 0.0], [-3.846, 4.08, 0.0], [-5.77, 2.72, 0.0], [-1.923, 2.72, 0.0], [-5.77, 1.36, 1.923], [-1.923, 1.36, 1.923], [-3.846, 0.0, 1.923], [0.0, 0.0, 1.923], [-3.846, 4.08, 3.846], [0.0, 4.08, 3.846], [-1.923, 2.72, 3.846], [-5.77, 2.72, 3.846], [-1.924, 1.351, 5.765], [-5.776, 1.361, 5.767], [-0.003, -0.006, 5.782], [-3.852, -0.003, 5.77], [-5.788, 2.724, 7.689], [-3.84, 4.066, 7.688], [-1.918, 2.711, 7.683], [-0.019, 4.086, 7.723], [-5.797, 1.274, 9.54], [-3.829, 0.024, 9.58], [-1.921, 1.415, 9.642], [-0.048, 5.414, 9.689], [-5.776, 2.661, 11.376], [-3.919, 4.093, 11.464], [-1.982, 2.76, 11.61], [-7.58, 4.066, 11.633], [-2.463, 1.68, 12.803], [-5.871, 1.911, 12.861], [-4.286, 4.916, 12.865], [-0.443, 0.553, 13.85], [-6.967, 4.882, 13.893], [-1.914, 1.036, 14.174], [-5.978, 2.222, 14.448], [-4.263, 4.789, 14.494], [-7.24, 3.364, 14.666], [-2.609, 5.053, 14.72], [-4.573, 3.151, 14.766], [-1.97, 2.131, 15.331], [-5.832, 0.415, 15.797], [-1.145, 3.807, 16.164], [-3.747, 2.025, 16.349], [-0.318, 0.042, 16.85], [-2.847, 3.687, 17.095], [-5.421, 1.808, 17.253], [-5.389, 4.537, 17.529], [-0.253, 2.708, 17.466], [-2.87, 0.901, 17.618], [-6.243, 3.011, 18.477], [-3.658, 4.774, 18.496], [-1.061, 1.115, 18.386], [-7.032, 1.38, 19.331], [-4.467, 3.196, 19.371], [-1.861, 4.987, 19.334], [-7.03, 4.12, 19.848], [-4.462, 0.456, 19.864], [-1.865, 2.254, 19.829], [-1.091, 3.872, 20.73], [-6.236, 0.266, 20.734], [-3.654, 2.058, 20.726], [-5.433, 1.864, 21.602], [-2.871, 3.663, 21.601], [-0.307, 0.039, 21.617], [-0.311, 2.762, 22.14], [-5.448, 4.584, 22.138], [-2.863, 0.943, 22.116], [-6.222, 2.966, 23.011], [-3.657, 4.791, 22.998], [-1.097, 1.156, 23.01], [-7.013, 1.351, 23.898], [-4.454, 3.195, 23.875], [-1.879, 4.996, 23.877], [-6.996, 4.071, 24.427], [-4.442, 0.489, 24.389], [-1.938, 2.287, 24.363], [-1.094, 3.839, 25.255], [-6.17, 0.245, 25.307], [-3.687, 2.084, 25.3]]}, "structure_relaxed_in_r2scan": {"lattice_angstrom": [[0.0, 5.44, 0.0], [-7.693, 0.0, 0.0], [-0.292, -1.707, 41.413]], "species": ["O", "O", "O", "O", "O", "O", "Ir", "Ir", "Si", "O", "O", "O", "O", "O", "Si", "Si", "Si", "O", "Si", "Si", "Si", "O", "Si", "Si", "Si", "Si", "Si", "Si", "Si", "Si", "Si", "Si", "Si", "Si", "Si", "Si", "Si", "Si", "Si", "Si", "Si", "Si", "Si", "Si", "Si", "Si", "Si", "Si", "Si", "Si", "Si", "Si", "Si", "Si", "Si", "Si", "Si", "Si", "Si", "Si", "Si", "Si", "Si", "Si", "Si", "Si", "Si", "O", "O", "O", "O", "Si", "Si", "Si", "Si", "O", "O", "O", "O", "Ir", "Ir", "Ir", "O", "O", "O", "O", "O", "O", "Ir", "Ir", "Ir", "O", "O", "O", "O", "O", "O", "Ir", "Ir", "Ir", "O", "O", "O", "O", "O", "O", "Ir", "Ir", "Ir", "O", "O", "O", "O", "O", "O", "Ir", "Ir", "Ir"], "cartesian_positions_angstrom": [[-2.564, -0.035, -15.292], [-5.134, 3.544, -15.235], [-7.65, 1.674, -15.145], [-7.696, 4.314, -14.964], [-2.611, 2.763, -14.745], [-5.0, 0.848, -14.808], [-3.217, 1.156, -13.93], [-6.253, 4.742, -13.832], [-7.583, 1.158, -13.566], [-1.375, 1.125, -12.978], [-6.509, 2.117, -12.783], [-3.931, 5.01, -12.844], [-3.902, 2.58, -12.109], [-1.433, 3.832, -11.999], [-3.051, 4.039, -11.898], [-7.543, 4.445, -11.856], [-5.488, 2.358, -11.543], [-6.277, 3.664, -10.953], [-7.466, 0.089, -9.824], [-5.393, 1.082, -9.632], [-3.559, 5.068, -9.72], [-0.708, 1.471, -9.818], [-2.236, 1.462, -9.273], [-7.662, 4.083, -7.869], [-5.723, 2.645, -7.804], [-3.866, 4.082, -7.611], [-1.948, 2.833, -7.466], [-5.796, 1.399, -5.793], [-1.881, 1.303, -5.716], [-3.88, 0.052, -5.746], [0.046, -0.062, -5.84], [-3.846, 4.08, -3.846], [0.0, 4.08, -3.846], [-1.923, 2.72, -3.846], [-5.77, 2.72, -3.846], [-1.923, 1.36, -1.923], [-5.77, 1.36, -1.923], [0.0, 0.0, -1.923], [-3.846, 0.0, -1.923], [0.0, 4.08, 0.0], [-3.846, 4.08, 0.0], [-5.77, 2.72, 0.0], [-1.923, 2.72, 0.0], [-5.77, 1.36, 1.923], [-1.923, 1.36, 1.923], [-3.846, 0.0, 1.923], [0.0, 0.0, 1.923], [-3.846, 4.08, 3.846], [0.0, 4.08, 3.846], [-1.923, 2.72, 3.846], [-5.77, 2.72, 3.846], [-1.925, 1.353, 5.767], [-5.775, 1.372, 5.775], [0.0, 0.0, 5.784], [-3.853, -0.002, 5.777], [-5.788, 2.737, 7.701], [-3.836, 4.072, 7.702], [-1.916, 2.718, 7.681], [-0.023, 4.097, 7.73], [-5.79, 1.278, 9.546], [-3.814, 0.038, 9.592], [-1.915, 1.44, 9.648], [-0.051, 5.423, 9.696], [-5.78, 2.678, 11.371], [-3.941, 4.113, 11.479], [-2.007, 2.783, 11.618], [-7.598, 4.058, 11.639], [-2.448, 1.686, 12.795], [-5.822, 1.924, 12.847], [-4.345, 4.923, 12.875], [-0.433, 0.576, 13.834], [-6.976, 4.877, 13.894], [-1.907, 1.038, 14.172], [-5.966, 2.214, 14.442], [-4.285, 4.815, 14.516], [-7.238, 3.346, 14.626], [-2.613, 5.054, 14.685], [-4.575, 3.168, 14.795], [-1.98, 2.127, 15.334], [-5.849, 0.427, 15.79], [-1.137, 3.81, 16.144], [-3.754, 2.016, 16.337], [-0.286, 0.045, 16.842], [-2.837, 3.667, 17.098], [-5.419, 1.81, 17.258], [-5.393, 4.525, 17.529], [-0.239, 2.707, 17.46], [-2.864, 0.886, 17.601], [-6.235, 3.002, 18.476], [-3.658, 4.76, 18.486], [-1.049, 1.1, 18.369], [-7.034, 1.371, 19.318], [-4.468, 3.188, 19.37], [-1.852, 4.976, 19.314], [-7.027, 4.115, 19.835], [-4.457, 0.447, 19.856], [-1.86, 2.242, 19.81], [-1.087, 3.858, 20.71], [-6.231, 0.249, 20.723], [-3.644, 2.04, 20.712], [-5.423, 1.844, 21.59], [-2.86, 3.638, 21.588], [-0.299, 0.017, 21.604], [-0.299, 2.736, 22.113], [-5.435, 4.562, 22.117], [-2.848, 0.922, 22.101], [-6.218, 2.954, 22.99], [-3.651, 4.774, 22.983], [-1.09, 1.144, 22.993], [-7.004, 1.346, 23.872], [-4.451, 3.179, 23.869], [-1.879, 4.994, 23.872], [-7.007, 4.072, 24.376], [-4.444, 0.494, 24.357], [-1.929, 2.274, 24.347], [-1.089, 3.83, 25.244], [-6.178, 0.239, 25.279], [-3.679, 2.056, 25.29]]}}], "notes_on_the_results": {"notes": ["in its cell the two crystals have mixed, so the interface isn't abrupt: the barrier there is that of the mixed layer found, and not of the contact's own crystal and face, and the interface energy includes the heat of that reaction, as far as this thin cell and short search let it go", "the search could add or remove atoms at the chemical potentials given, as if from a reservoir, and the interface energy includes what that gained; had the two crystals been their only source, with pure elements left over, the same cells would give −4.61 J/m², or less if those elements reacted in turn"]}, "run_times": ["structure search with the learned potential PET-MAD, 3 runs (118 to 186 atoms): 613 to 1,265 s each on 16 vCPUs (AMD EPYC).", "r²SCAN relaxation in our DFT code (118 atoms): 185 s on 16 vCPUs (AMD EPYC).", "r²SCAN single point in our DFT code (118 atoms): 366 s on 16 vCPUs (AMD EPYC)."]}